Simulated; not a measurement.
{"property": "migration barrier of a dopant or an impurity", "host": "SnO", "host_structure": "tetragonal", "guest": "Ru", "defect": "interstitial Ru", "charge": 1, "unpaired_electrons": 1, "choice_of_charge": "A rough first look in r²SCAN tried the charges +4, +3, +2 and +1, and set aside +4 and +3, for which it had no lowest form that held its carriers. This one was taken as the lowest of the rest over part of the gap. It needn't be the stable one at a given Fermi level.", "definition": "The highest point of the lowest path that was found on which the guest can travel without end in at least one direction, counted from the defect's lowest form (a form is a relaxed local minimum), at a fixed charge and spin. As for diffusion in equilibrium, the path needn't pass through that form, though a guest that starts there has to get out of it first. The guest may take a host atom's site while that atom stays beside it (within 3.3 Å for the lowest form, unless the path has a lower one, and about 4.7 Å on the way, or 0.3 Å more in the larger cell). It leaves out the energy to form the defect, and any trapping at others.", "method": "Plane-wave PAW DFT in our DFT code, on the host's r²SCAN lattice, with the supercell fixed and all atoms free. Forms were relaxed from many starts and joined by climbing-image elastic bands, in r²SCAN at 420 eV, in 64 sites with one mean-value k-point. The search then went on from its low forms and hops in 216 sites with one mean-value k-point. In all it took 171 relaxations and 121 bands in r²SCAN. r²SCAN's barrier is from single points on the deciding structures, at 520 eV with 2×2×2 k-points. HSE06's adds to each of those the change from r²SCAN to HSE06 in the 64-site cell, where both relaxed the forms and the bands. HSE06 had no search of its own. The number of unpaired electrons was held, and a path on which it changes could be lower. A charged cell has a uniform background, and no correction, which would nearly cancel in a barrier. There is no zero-point, thermal, spin–orbit or added dispersion term.", "known_errors": "Against measured barriers of interstitials, r²SCAN missed 13 in covalent semiconductors, mostly silicon, by 0.11 eV on average (at worst 0.75 too low); 5 of H, Li and He in TiO₂, SnO₂ and In₂O₃ by 0.42 eV on average (at worst 1.15 too low); and 10 loosely measured ones, most in nitrides, by 0.43 eV on average (at worst 1.15 too low). HSE06 did about as well. None was of a halogen or in HfO₂, ZrO₂ or Al₂O₃, and a measured barrier can include trapping or be along a harder direction. The search can miss a lower form or path. A second one, with other random starts and twice the effort, moved 3 of 97 barriers by over 0.1 eV. VASP, on the same structures, came within 0.02 eV of 18 r²SCAN barriers of closed-shell defects in hosts with a gap, on average, and 0.11 at worst.", "doubts": ["Some of these results are doubtful; see the notes after them."], "migration_barrier_eV": {"r2SCAN": 0.92, "HSE06": 0.91}, "r2SCAN_barrier_is_for_travel": "within the (0 0 1) plane", "directions": {"about": "These are r²SCAN's as relaxed, and those by extent count from form A. Directions and planes are in the conventional cell, and stand for their equivalents, which together may span more dimensions than one path does. All but the lowest had a lighter search, and so are upper bounds.", "r2SCAN_barriers_by_extent_of_travel_eV": {"within the (0 0 1) plane": 0.91}}, "path": {"about": "Structures and energies here are r²SCAN's as relaxed, before the final single points, and energies count from form A. A letter stands for all of a form's copies by symmetry, and a hop may be taken either way. Up to five of the lowest forms are listed, with those on the path. Other atoms than those named may lie well off their sites.", "forms": {"A": {"r2SCAN_energy_eV": 0.0, "is": "Ru between the sites. Nearest to the guest are 1 O at 2.21 Å and 4 Sn at 2.50 to 2.54 Å."}, "B": {"r2SCAN_energy_eV": 0.34, "is": "Ru between the sites. Nearest to the guest are 1 O at 2.29 Å and 4 Sn at 2.50 to 2.56 Å."}, "C": {"r2SCAN_energy_eV": 0.4, "is": "Ru between the sites. Nearest to the guest are 2 O at 2.20 to 2.22 Å and 4 Sn at 2.54 to 2.57 Å."}, "D": {"r2SCAN_energy_eV": 0.53, "is": "Ru between the sites. Nearest to the guest are 1 Sn at 2.44 Å, 4 Sn at 2.68 to 2.69 Å and 4 O at 2.98 Å."}, "E": {"r2SCAN_energy_eV": 0.66, "is": "Ru between the sites. Nearest to the guest are 1 O at 2.10 Å, 2 O at 2.38 Å and 3 Sn at 2.54 to 2.59 Å."}}, "hops": [{"hop": 1, "between": ["A", "D"], "largest_moves": "Ru by 1.9 Å", "r2SCAN_energies_along_it_eV": [0.0, 0.16, 0.37, 0.91, 0.57, 0.53], "is_the_highest": true, "its_moments_or_occupations_change_on_the_way": true}], "a_sequence_of_hops_that_repeats": [1, 1], "at_the_highest_saddle": "Nearest to the guest are 1 O at 2.30 Å and 3 Sn at 2.47 to 2.61 Å."}, "r2SCAN_as_relaxed_by_sites_in_the_supercell_eV": {"64": 0.86, "216": 0.92, "64, for the larger cell's form and saddle": 0.86}, "structures": {"about": "The cells are the host's r²SCAN ones. The atoms are those within 4.5 Å of the guest, in Å from it, as r²SCAN relaxed them. The saddle needn't lie beside the lowest form.", "space_group": "P4/nmm (129)", "conventional_cell_ang": [[3.808, 0.0, 0.0], [0.0, 3.808, 0.0], [0.0, 0.0, 4.94]], "supercell_ang": [[-11.423, 11.423, 0.0], [-11.423, -11.423, 0.0], [11.423, 0.0, 14.819]], "lowest_form": ["Ru 0.00 0.00 0.00", "O -0.01 -0.08 -2.21", "Sn -0.01 2.25 -1.08", "Sn 0.00 -2.21 -1.17", "Sn 1.65 0.01 1.94", "Sn -1.66 0.01 1.93", "O 0.00 0.00 3.44", "O 1.78 2.03 -2.25", "O -1.79 2.03 -2.26", "O 1.84 -2.05 -2.27", "O -1.85 -2.05 -2.27", "Sn 1.83 0.01 -3.33", "Sn -1.83 0.01 -3.33", "O 1.79 1.97 2.92", "O 1.80 -1.96 2.92", "O -1.80 1.97 2.92", "O -1.81 -1.96 2.92", "O 3.62 0.01 -2.13", "O -3.63 0.01 -2.13", "Sn 3.67 1.90 -0.98", "Sn -3.68 1.91 -0.98", "Sn 3.68 -1.91 -0.99", "Sn -3.69 -1.91 -0.99"], "highest_saddle": ["Ru 0.00 0.00 0.00", "O 0.07 -1.02 -2.06", "Sn 0.01 0.75 2.35", "Sn -2.08 -1.08 -0.96", "Sn 2.16 -1.10 -0.96", "O -1.99 0.70 -2.29", "O 2.11 0.70 -2.22", "Sn -1.78 2.43 -0.90", "Sn 1.88 2.47 -0.87", "O 0.06 2.51 -2.13", "Sn 0.06 0.70 -3.33", "Sn 0.03 -2.84 1.99", "O 0.03 -1.10 3.45", "O 1.97 0.78 3.26", "O -1.93 0.77 3.29", "O -1.92 -2.92 -1.96", "O 1.99 -2.96 -1.97", "O 0.02 2.63 3.28", "Sn 0.04 -2.98 -3.09", "Sn -3.78 0.79 2.01", "Sn 3.83 0.79 1.99"]}, "notes_on_the_results": {"doubts": ["The search reached its limit of time before it had tried every likely hop, so a lower path is likelier than usual."]}, "warnings_in_any_run_including_those_set_aside": {"cutoff_below_recommended": "The cutoff of 420 eV is below the recommended 500 eV.", "changed_orbitals": "An atom's p, d or f electrons moved to other orbitals or atoms between two SCF runs.", "lost_moment": "An atom or the cell lost its initial magnetic moment.", "changed_spin": "The magnetic moment of an atom or the cell changed by 0.2 Bohr magnetons between two SCF runs.", "neb_electronic_states": "The barrier may be based on energies from two different electronic states.", "barrier_in_doubt": "The path is highest at an end point, so it has no barrier, to the accuracy of force_tolerance.", "neb_end_point": "The last end point is at least 0.010 eV higher than another geometry on the same side of the energy maximum, so the barrier from this end point is underestimated.", "gap_may_close": "At the first end point: The band gap may be spurious or overestimated because this calculation uses exact exchange with too few k-points."}, "run_times": ["a first look at one charge, with several r²SCAN relaxations side by side, in our DFT code (65 atoms): 565 s on 16 vCPUs (AMD EPYC).", "a stretch of the search, which is many r²SCAN relaxations and elastic bands, in our DFT code, 8 runs (65 atoms): 1,110 to 7,094 s each on 16 vCPUs (AMD EPYC).", "r²SCAN single point, in our DFT code, 2 runs (65 atoms): 22 to 27 s each on 16 vCPUs (AMD EPYC).", "a stretch of the search, which is many r²SCAN relaxations and elastic bands, in our DFT code, 5 runs (217 atoms): 6,332 to 8,428 s each on 32 vCPUs (AMD EPYC).", "r²SCAN single point, at the higher cutoff and on the finer mesh, in our DFT code, 4 runs (217 atoms): 596 to 852 s each on 16 vCPUs (AMD EPYC).", "r²SCAN single point, at the higher cutoff and on the finer mesh, in our DFT code, 3 runs (217 atoms): 532 to 672 s each on 32 vCPUs (AMD EPYC).", "relaxations in r²SCAN and then in HSE06, in our DFT code (65 atoms): 302 s on 16 vCPUs (AMD EPYC).", "elastic bands in r²SCAN and then in HSE06, with their ends' relaxations, in our DFT code, 3 runs (65 atoms): 1,986 to 4,792 s each on 16 vCPUs (AMD EPYC).", "HSE06 single point, in our DFT code (65 atoms): 121 s on 16 vCPUs (AMD EPYC)."]}